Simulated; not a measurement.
{"formula": "C12H8N2O5", "space_group": "C2/c", "property": "Bader charges", "method": {"name": "r²SCAN+rVV10, with Bader's analysis of the density", "program": "our DFT code", "known_error": "In our tests on over 100 crystals, our DFT code's and VASP's mean charges of an element differed by 0.01 e in the median, and by about 0.3 e at most, in perchlorates, where our DFT code's match a calculation with all the electrons."}, "notes": ["Sites are numbered by element in the order of the structure's list, and are given only where an element's atoms differ by 0.05 e or more.", "A Bader charge is not an oxidation state: in a salt it's usually smaller, and in an alloy it also counts how the atoms share the space.", "Our own script averages the atoms' charges, and gives any maximum of the density on a bond between two like atoms of a non-metal or metalloid to those atoms.", "The remaining notes are on the crystal's structure and ground state.", "In a crystal of molecules, the gap in r²SCAN+rVV10 was typically 35 to 45% narrower than by G₀W₀ in our tests."], "values": {"mean_charges_e": {"C": 0.13, "H": 0.13, "O": -0.64, "N": 0.33}, "charges_of_unlike_sites_e": {"C1": 0.02, "C2": 0.01, "C3": 0.48, "C4": 0.24, "C5": 0.01, "C6": 0.01, "O1": -1.19, "O2": -0.51, "O3": -0.5}, "mean_basin_volumes_Å3": {"C": 10.3, "H": 5.6, "O": 16.2, "N": 7.2}}, "structure": {"cell": {"a": 12.288, "b": 9.175, "c": 9.514, "beta": 92.59}, "sites": [["C", "8f", 0.0088, 0.2482, 0.0894], ["C", "8f", 0.0317, 0.3143, 0.5322], ["C", "8f", 0.0407, 0.1208, 0.3653], ["C", "8f", 0.1202, 0.2521, 0.6064], ["C", "8f", 0.1282, 0.0573, 0.4411], ["C", "8f", 0.1683, 0.1232, 0.5635], ["H", "8f", 0.0057, 0.4112, 0.9274], ["H", "8f", 0.079, 0.293, 0.1471], ["H", "8f", 0.1639, 0.0427, 0.9035], ["H", "8f", 0.2369, 0.077, 0.6237], ["O", "4e", 0, 0.0461, 0.25], ["O", "8f", 0.1333, 0.4529, 0.7505], ["O", "8f", 0.2306, 0.2636, 0.8088], ["N", "8f", 0.1641, 0.3271, 0.7299]], "relaxed_in": "r²SCAN+rVV10", "starting_structure": "a measured one from the Crystallography Open Database"}, "ground_state": {"method": "r²SCAN+rVV10", "program": "our DFT code", "energy_above_hull_meV_per_atom": 482, "magnetic_order": "none"}, "run_times": {"this_property": ["Our DFT code, r²SCAN+rVV10 single point with Bader charges (54 atoms, 72 k-points): 24 s on 16 vCPUs (AMD EPYC)."]}}